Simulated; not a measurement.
{"subject": "A step of wet etching: the Si–Si bond of Si(OH)₂F–SiH₃, attacked in water by HO₂⁻, as an oxidant, with 3 further water molecules", "context": "The cluster is a free molecule that stands for one site of silicon, with no lattice to hold it. The etchant is met in the SC-1 clean. Clusters and etchants are crossed systematically, so this needn't be a workable etch, and one step's rate isn't a film's etch rate.", "cluster_smiles": "O[Si:1](O)(F)[SiH3:2]", "etchant_smiles": "[O-:3][OH:4]", "numbered_atoms": "1 is the centre, 2 leaves it, and 3 or an atom like it attacks, and parts from 4. Protons on N, O, S and halogens are free to move, so the names are of the starting forms.", "total_charge": -1, "method": {"search": "A learned potential (OrbMol-v2), with a correction for the solvent that we fitted to DFT, searched at random for the complexes, intermediates and saddles, with protons passing directly or by way of the other molecules. It kept only paths on which the named etchant breaks the named bond, though a water may bind the centre too, and which leave the cluster's other bonds whole. So an attack by another of the molecules, on another bond or on a capping group may be faster. Most of that search ran on a quicker network that we taught to copy the potential, which then refined the lowest. All structures are closed shells, so no path by way of radicals, or of the solid's own electrons and holes, was searched.", "structures_and_vibrations": "B3LYP-D4 in PySCF, in a C-PCM continuum of water with SMD's radii (but at least 2 Å for metals), then converged the lowest candidates, followed each saddle downhill to both its ends by relaxations in short steps, and gave the vibrations, by differences of its forces. Its basis is def2-SVP on H to F, and def2-TZVP on heavier atoms without the main groups' f functions, with diffuse functions on N, chalcogens and halogens. Every structure, vibration and energy here is from DFT or beyond. ", "energies": "Final energies are single points by PySCF, in the def2-TZVPD basis with density fitting, in SMD's continuum of water at 25 °C, with SMD18's radii for Br and I and at least 2 Å for each metal. Elements past Kr have def2's scalar-relativistic core potentials, and there is no other relativity, no spin–orbit coupling and no counterpoise correction. The second continuum is C-PCM, with 1.2 times the van der Waals radii (1.32 Å for H, and at least 2.4 Å for metals) and no surface tensions. The values in a vacuum are on the same structures. There most ions with two or more negative charges don't bind their last electrons, which only the basis holds in. CCSD(T) is a composite estimate of its basis limit in a vacuum, with ωB97M-V's solvation energy added: Hartree–Fock in quadruple zeta, MP2's correlation extrapolated from triple and quadruple zeta (both by PySCF), and Psi4's DLPNO-CCSD(T) less its local MP2 in triple zeta, with its normal cut-offs, but for a tight one on pairs and looser ones on triples. The bases are jun-cc-pV(n+d)Z for H, B to F and Al to Cl, cc-pwCVnZ for the d block, and aug-cc-pwCVnZ less its highest diffuse shell for the heavier p block, with core potentials from Cu on. The d block's outer cores and the heavier p block's d shells are correlated, and other cores are frozen. On 14 small reactions of ours, the local approximation was 0.014 eV (0.6% of their mean size) from canonical CCSD(T) on average, and at most 0.04 eV (3%), and bound every complex a little too weakly. ωB97M-V was repeated in def2-QZVPPD, as a check of the basis. Psi4 repeated ωB97M-V as a second code, with PCMSolver's IEF-PCM on the same spheres, in the median of five tilings. It began from PySCF's orbitals in a small basis, and took from PySCF SMD's surface tensions and any core potentials' integrals.", "charges_and_bond_orders": "Charges, Wiberg's bond orders (both in intrinsic atomic orbitals) and frontier levels are ωB97M-V's in SMD. Atoms are numbered by their lines in that point's own structure, and angles are in degrees.", "free_energies": "A free energy adds to each method's energy the zero-point and thermal terms of a rigid rotor and harmonic oscillator, with Grimme's free-rotor entropy for soft modes, at 1 mol/L. Each state is the lowest arrangement that was found for it, with no symmetry number or entropy of conformers, so values are for one bond. Changes of conformer and of hydrogen bonds, the moves of protons away from an intermediate's centre or within the reactants' and products' complexes, and a metal's uptake of water are all taken to be fast.", "barriers_and_rates": "The barrier is the largest rise in free energy along the path, from the separate reactants, their complex, or any intermediate that is reached before that rise's top. B3LYP-D4, with estimated thermal terms, judges which minima off the path are so reached. But where such a minimum seemed deep enough to raise the barrier, and its way in lay within about 30 kJ/mol of that top, ωB97M-V at 25 °C settles it for all methods. Every method's barrier is along the path that is lowest by ωB97M-V, which needn't be its own lowest. Rates are Eyring's, with no tunnelling or recrossing. The continuum is that of pure water at 25 °C at every temperature, which is a rough stand-in for a hot or concentrated bath, and its own entropy is counted in the energy. Bringing molecules together costs a gas's entropy here, so a barrier from the separate reactants probably grows too fast with temperature, by roughly 15 kJ/mol in 100 K, and these rates give no reliable activation energy."}, "known_errors": "These calculations missed their check against measurements, in every method. On 31 measured rates of molecules in water, ωB97M-V's barriers are 13 kJ/mol (17%) off on average, which is over a hundredfold in rate. It orders 49 of 53 clearly different pairs of molecules' rates rightly, but its differences are about as far off as the measured ones are large. Against 19 etch rates of Si, Ge and their compounds, each taken as one site's barrier, it's 27 kJ/mol (30%) off, and orders only 16 of 21 clear pairs rightly, so it doesn't predict selectivities. Its 22 activation energies are 30 kJ/mol (51%) too low on average. No molecule tested an oxidation, fluoride's attack on Si, or any bond of Si or Ge but Si–O, and nothing tested HfO₂, ZrO₂, a low-k film or any III–V compound but AlN. For Si–Si and Si–H bonds, ωB97M-V's barriers are 4 kJ/mol (5%) off on average against five etch rates of silicon, in baths with no oxidant. In our oxidations by peroxides, ωB97M-V is on average 14 kJ/mol (about 12% of the barrier) above CCSD(T) at 100 highest saddles whose O–O is over 1.7 Å, by up to 49, but on average level with it at 292 shorter ones. So a barrier with a long O–O is probably too high, and its choice between two mechanisms with unlike O–O lengths is unreliable. The products' complex is the lowest oxidised form that was found, which may lie further steps beyond the last saddle. In our own tests, three new searches in place of the one, with an earlier and less thorough way of following them up, moved 102 barriers by 4 kJ/mol (6%) on average, 13 of them by over 10, and by at most 26. Converging and vibrating the structures again in a triple-zeta basis on every atom moved 21 smaller cases' barriers by 1.2 kJ/mol (1.4%) on average, and by at most 4. The forces leave out the grid's response. Adding it, on a finer grid, moved 34 structures' free energies by 0.3 kJ/mol on average (0.4% of a typical barrier), and by at most 3.", "separate_reactants": {"about": "The zero of every level is the cluster alone at 1 mol/L, and the etchant together with its waters at 1 mol/L, each in the continuum. The etchant's waters are arranged as in a further search, for forms with fewer hydrogen bonds, whose softer vibrations lower the free energy. ", "cluster": {"centre": "Si2", "centre's_charge": 1.6, "centre's_neighbours": [{"atoms": "Si2–Si5", "group": "SiH₃, which leaves", "length_ang": 2.335, "bond_order": 0.92, "charge": 0.32}, {"atoms": "Si2–O1", "group": "OH", "length_ang": 1.631, "bond_order": 0.79, "charge": -0.91, "hydrogen_bonds_accepted": 0, "angle_from_the_leaving_atom": 110}, {"atoms": "Si2–O3", "group": "OH", "length_ang": 1.639, "bond_order": 0.76, "charge": -0.91, "hydrogen_bonds_accepted": 0, "angle_from_the_leaving_atom": 116}, {"atoms": "Si2–F4", "group": "F", "length_ang": 1.628, "bond_order": 0.6, "charge": -0.59, "hydrogen_bonds_accepted": 0, "angle_from_the_leaving_atom": 108}], "highest_filled_eV": -10.541, "lowest_empty_eV": 0.741}, "etchant_with_its_waters": {"molecules": "HO₂⁻ + 3 H₂O", "highest_filled_eV": -8.871, "imaginary_modes_counted_as_real_per_cm": ["54i"]}}, "mechanism": "oxidation in several steps", "lowest_path_found": [{"point": "the reactants' complex", "molecules": "Si₂H₄O₂F⁻ + H₂O₂ + 3 H₂O", "free_energy_at_25_C_kJ_per_mol": {"ωB97M-V": -10.9, "PBE0-D3(BJ)": -15.7, "r²SCAN-D4": -18.3, "LC-ωPBE-D3(BJ)": -8.0, "CCSD(T)": -10.3, "ωB97M-V in C-PCM": -19.6}, "energy_without_thermal_terms_by_ωB97M-V_kJ_per_mol": -86.7, "centre": "Si2", "centre's_charge": 1.55, "centre's_neighbours": [{"atoms": "Si2–Si5", "group": "SiH₃, which leaves", "length_ang": 2.343, "bond_order": 0.9, "charge": 0.28}, {"atoms": "Si2–O1", "group": "OH", "length_ang": 1.652, "bond_order": 0.75, "charge": -0.94, "hydrogen_bonds_accepted": 0, "angle_from_the_leaving_atom": 109}, {"atoms": "Si2–O3", "group": "O", "length_ang": 1.593, "bond_order": 0.94, "charge": -1.03, "hydrogen_bonds_accepted": 3, "angle_from_the_leaving_atom": 115}, {"atoms": "Si2–F4", "group": "F", "length_ang": 1.646, "bond_order": 0.57, "charge": -0.61, "hydrogen_bonds_accepted": 0, "angle_from_the_leaving_atom": 105}]}, {"point": "saddle 1", "what": "Between the two ends of its descents, Si2–O6 forms.", "unstable_mode_per_cm": "75i", "that_mode_mostly_changes": ["Si2–O6"], "free_energy_at_25_C_kJ_per_mol": {"ωB97M-V": 14.7, "PBE0-D3(BJ)": 16.6, "r²SCAN-D4": 8.0, "LC-ωPBE-D3(BJ)": 22.7, "CCSD(T)": 19.1, "ωB97M-V in C-PCM": 6.8}, "energy_without_thermal_terms_by_ωB97M-V_kJ_per_mol": -66.0, "centre": "Si2", "centre's_charge": 1.57, "centre's_neighbours": [{"atoms": "Si2–Si5", "group": "SiH₃, which leaves", "length_ang": 2.329, "bond_order": 0.89, "charge": 0.29}, {"atoms": "Si2–O1", "group": "OH", "length_ang": 1.65, "bond_order": 0.75, "charge": -0.93, "hydrogen_bonds_accepted": 0, "angle_from_the_leaving_atom": 117}, {"atoms": "Si2–O3", "group": "OH", "length_ang": 1.648, "bond_order": 0.76, "charge": -0.94, "hydrogen_bonds_accepted": 0, "angle_from_the_leaving_atom": 118}, {"atoms": "Si2–F4", "group": "F", "length_ang": 1.659, "bond_order": 0.54, "charge": -0.63, "hydrogen_bonds_accepted": 0, "angle_from_the_leaving_atom": 103}, {"atoms": "Si2–O6", "group": "O(O)", "length_ang": 2.421, "bond_order": 0.18, "charge": -0.55, "hydrogen_bonds_accepted": 2, "angle_from_the_leaving_atom": 74}]}, {"point": "intermediate 1", "what": "an adduct", "molecules": "Si₂H₆O₄F⁻ + 3 H₂O", "free_energy_at_25_C_kJ_per_mol": {"ωB97M-V": -16.9, "PBE0-D3(BJ)": -13.2, "r²SCAN-D4": -21.8, "LC-ωPBE-D3(BJ)": -7.4, "CCSD(T)": -12.9, "ωB97M-V in C-PCM": -26.9}, "energy_without_thermal_terms_by_ωB97M-V_kJ_per_mol": -101.3, "centre": "Si2", "centre's_charge": 1.57, "centre's_neighbours": [{"atoms": "Si2–Si5", "group": "SiH₃, which leaves", "length_ang": 2.364, "bond_order": 0.84, "charge": 0.26}, {"atoms": "Si2–O1", "group": "OH", "length_ang": 1.694, "bond_order": 0.66, "charge": -0.89, "hydrogen_bonds_accepted": 1, "angle_from_the_leaving_atom": 120}, {"atoms": "Si2–O3", "group": "OH", "length_ang": 1.68, "bond_order": 0.71, "charge": -0.93, "hydrogen_bonds_accepted": 0, "angle_from_the_leaving_atom": 125}, {"atoms": "Si2–F4", "group": "F", "length_ang": 1.734, "bond_order": 0.46, "charge": -0.66, "hydrogen_bonds_accepted": 0, "angle_from_the_leaving_atom": 87}, {"atoms": "Si2–O7", "group": "O(O)", "length_ang": 1.813, "bond_order": 0.51, "charge": -0.56, "hydrogen_bonds_accepted": 1, "angle_from_the_leaving_atom": 86}]}, {"point": "saddle 2", "what": "Between the two ends of its descents, Si5–O6 forms, Si2–Si5 breaks, O6–O7 breaks and H12 moves from O3 to O7.", "unstable_mode_per_cm": "473i", "that_mode_mostly_changes": ["O6–O7", "Si5–O6"], "free_energy_at_25_C_kJ_per_mol": {"ωB97M-V": 20.4, "PBE0-D3(BJ)": 12.5, "r²SCAN-D4": -21.0, "LC-ωPBE-D3(BJ)": 48.2, "CCSD(T)": 12.7, "ωB97M-V in C-PCM": 12.9}, "energy_without_thermal_terms_by_ωB97M-V_kJ_per_mol": -61.1, "centre": "Si2", "centre's_charge": 1.67, "centre's_neighbours": [{"atoms": "Si2–Si5", "group": "SiH₃(O), which leaves", "length_ang": 2.465, "bond_order": 0.62, "charge": 0.3}, {"atoms": "Si2–O1", "group": "OH", "length_ang": 1.674, "bond_order": 0.68, "charge": -0.91, "hydrogen_bonds_accepted": 1, "angle_from_the_leaving_atom": 117}, {"atoms": "Si2–O3", "group": "OH", "length_ang": 1.677, "bond_order": 0.71, "charge": -0.92, "hydrogen_bonds_accepted": 0, "angle_from_the_leaving_atom": 130}, {"atoms": "Si2–F4", "group": "F", "length_ang": 1.684, "bond_order": 0.5, "charge": -0.64, "hydrogen_bonds_accepted": 0, "angle_from_the_leaving_atom": 90}, {"atoms": "Si2–O6", "group": "O(O)(Si)", "length_ang": 1.724, "bond_order": 0.62, "charge": -0.6, "hydrogen_bonds_accepted": 0, "angle_from_the_leaving_atom": 67}], "other_changing_bonds": [{"atoms": "Si5–O6", "length_ang": 2.4, "bond_order": 0.22}, {"atoms": "O6–O7", "length_ang": 1.67, "bond_order": 0.73}]}, {"point": "the products' complex", "molecules": "Si₂H₄O₃F⁻ + 4 H₂O", "free_energy_at_25_C_kJ_per_mol": {"ωB97M-V": -554.4, "PBE0-D3(BJ)": -534.6, "r²SCAN-D4": -550.4, "LC-ωPBE-D3(BJ)": -539.4, "CCSD(T)": -561.7, "ωB97M-V in C-PCM": -562.0}, "energy_without_thermal_terms_by_ωB97M-V_kJ_per_mol": -637.4, "centre": "Si2", "centre's_charge": 1.92, "centre's_neighbours": [{"atoms": "Si2–Si5", "group": "SiH₃(O), which leaves", "length_ang": 3.114, "bond_order": 0, "charge": 1.05}, {"atoms": "Si2–O1", "group": "OH", "length_ang": 1.641, "bond_order": 0.74, "charge": -0.96, "hydrogen_bonds_accepted": 0}, {"atoms": "Si2–O3", "group": "O", "length_ang": 1.575, "bond_order": 0.99, "charge": -1.09, "hydrogen_bonds_accepted": 2}, {"atoms": "Si2–F4", "group": "F", "length_ang": 1.63, "bond_order": 0.59, "charge": -0.61, "hydrogen_bonds_accepted": 0}, {"atoms": "Si2–O6", "group": "O(Si)", "length_ang": 1.646, "bond_order": 0.68, "charge": -1.03, "hydrogen_bonds_accepted": 0}], "imaginary_modes_counted_as_real_per_cm": ["3i"]}], "barrier": {"at_25_C_kJ_per_mol": {"ωB97M-V": 37.3, "PBE0-D3(BJ)": 32.3, "r²SCAN-D4": 26.4, "LC-ωPBE-D3(BJ)": 56.2, "CCSD(T)": 29.5, "ωB97M-V in C-PCM": 39.9}, "range_over_the_methods_kJ_per_mol": 29.8, "that_range_as_percent_of_ωB97M-V's_barrier": 80, "by_ωB97M-V_it_runs": "from intermediate 1 to saddle 2", "its_parts_by_ωB97M-V_kJ_per_mol": {"energy_in_a_vacuum": 38.7, "the_continuum": 1.5, "zero_point_energy": -4.0, "thermal_enthalpy": -0.4, "minus_T_times_entropy": 1.5}, "the_same_rise_by_the_structures'_B3LYP-D4_kJ_per_mol": 24.0, "the_same_rise_in_repeats_kJ_per_mol": {"ωB97M-V/def2-QZVPPD": 37.3, "ωB97M-V by Psi4": 37.2}}, "rates": [{"celsius": 25, "barrier_by_ωB97M-V_kJ_per_mol": 37.3, "log10_of_the_rate_per_second_with_1_mol_per_L_of_etchant": {"ωB97M-V": 6.3, "PBE0-D3(BJ)": 7.1, "r²SCAN-D4": 8.2, "LC-ωPBE-D3(BJ)": 2.9, "CCSD(T)": 7.6, "ωB97M-V in C-PCM": 5.8}, "log10_of_the_dilute_rate_constant_from_the_separate_reactants_by_ωB97M-V_L_per_mol_s": 9.2}, {"celsius": 80, "barrier_by_ωB97M-V_kJ_per_mol": 37.5, "log10_of_the_rate_per_second_with_1_mol_per_L_of_etchant": {"ωB97M-V": 7.3, "PBE0-D3(BJ)": 8.0, "r²SCAN-D4": 8.8, "LC-ωPBE-D3(BJ)": 3.9, "CCSD(T)": 8.2, "ωB97M-V in C-PCM": 6.9}}], "net_reaction": {"about": "That bond's reaction with the neutral reagent, between separate molecules in the continuum with no explicit water, each at 1 mol/L but for water, which is pure. The path's own products may differ from these, as by taking up water. Against eight measured equilibria, ωB97M-V's net reactions are 28 kJ/mol (109%) too favourable for the four in which HF replaces a borate's OH, and 6 (47%) off on average for the rest.", "smiles": "OO + O[Si](O)(F)[SiH3] >> O + O[Si](O)(F)O[SiH3]", "free_energy_at_25_C_kJ_per_mol": {"ωB97M-V": -544.1, "PBE0-D3(BJ)": -519.2, "r²SCAN-D4": -534.8, "LC-ωPBE-D3(BJ)": -532.6, "CCSD(T)": -556.0, "ωB97M-V in C-PCM": -546.6}, "energy_without_thermal_terms_by_ωB97M-V_kJ_per_mol": -560.6}, "other_saddles_or_held_points": {"about": "These are the structures' own B3LYP-D4 energies, with no thermal terms, above the reactants' complex. None is on the paths above.", "list": [{"between": ["intermediate 1", "an intermediate with the bond whole"], "is_a_saddle": true, "energy_kJ_per_mol": 43.6, "changing_bonds_ang": ["Si–O 2.93", "Si–O 2.27"]}, {"between": ["the reactants' complex", "an intermediate with the bond whole"], "is_a_saddle": true, "energy_kJ_per_mol": 53.8, "changing_bonds_ang": ["Si–O 3.04", "O–H 1.25", "O–H 1.03", "O–H 1.54", "O–H 1.19"]}]}, "starts_in_the_search": 9609, "series": ["Si–SiH₃, with OH or F on the centre, in which what changes is the number of F groups on the centre", "Si(OH)₂F–SiH₃ with each etchant"], "structures_ang": {"the separate cluster": ["O 0.331 1.494 -1.264", "Si 0.464 0.542 0.054", "O 1.952 -0.144 0.024", "F 0.404 1.480 1.383", "Si -1.332 -0.949 0.129", "H 1.057 2.082 -1.532", "H 2.245 -0.704 0.761", "H -2.608 -0.197 0.234", "H -1.338 -1.775 -1.104", "H -1.175 -1.828 1.315"], "the reactants' complex": ["O 2.217 0.049 0.314", "Si 0.899 -0.947 0.322", "O -0.380 -0.269 -0.345", "F 0.598 -1.239 1.914", "Si 1.497 -3.025 -0.580", "O 0.188 2.048 -1.431", "O 1.179 2.485 -0.474", "O -2.060 1.036 1.252", "O -1.859 -1.687 -2.069", "O -0.421 3.179 1.538", "H 2.005 0.984 0.075", "H -0.070 1.136 -1.071", "H 2.721 -3.576 0.063", "H 0.400 -4.013 -0.397", "H 1.763 -2.897 -2.039", "H 0.616 2.818 0.288", "H -2.171 0.519 2.063", "H -1.455 0.489 0.670", "H -2.337 -2.335 -1.532", "H -1.319 -1.166 -1.412", "H -0.937 3.980 1.358", "H -1.076 2.431 1.494"], "saddle 1": ["O 0.176 2.283 -0.260", "Si 0.744 1.238 -1.404", "O 2.208 0.541 -1.110", "F 1.258 2.385 -2.486", "Si -0.826 0.027 -2.626", "O 0.012 -0.554 0.051", "O 1.193 -1.301 0.477", "O -0.769 0.937 2.002", "O -1.804 -2.500 0.170", "O 1.377 -0.412 3.088", "H -0.213 1.919 0.564", "H 2.127 -0.233 -0.498", "H -1.155 0.665 -3.936", "H -2.105 -0.094 -1.878", "H -0.324 -1.339 -2.927", "H 1.322 -1.019 1.420", "H -0.573 0.245 1.287", "H -1.709 0.850 2.222", "H -1.145 -1.751 0.086", "H -2.532 -2.248 -0.416", "H 0.606 0.182 2.945", "H 2.131 0.182 3.226"], "intermediate 1": ["O -0.278 -0.493 -1.682", "Si -1.211 -1.222 -0.471", "O -2.856 -0.893 -0.557", "F -1.451 -2.649 -1.427", "Si -0.191 -2.609 1.149", "O -1.597 1.397 0.408", "O -0.896 0.139 0.685", "O 1.422 1.017 1.767", "O 2.421 2.598 -0.210", "O 0.048 2.209 -1.594", "H -1.021 1.818 -0.289", "H -3.065 -0.030 -0.165", "H -1.217 -3.518 1.741", "H 0.833 -3.493 0.519", "H 0.480 -1.932 2.294", "H -0.252 -0.995 -2.510", "H 1.950 0.248 2.029", "H 0.592 0.637 1.374", "H 2.151 1.994 0.529", "H 3.168 2.155 -0.640", "H 0.922 2.383 -1.170", "H 0.048 1.241 -1.781"], "saddle 2": ["O 0.605 0.972 1.245", "Si 0.707 -0.699 1.271", "O 2.190 -1.247 1.830", "F 0.003 -0.849 2.794", "Si -1.175 -1.937 0.270", "O 0.958 -1.061 -0.396", "O 2.411 -0.566 -1.055", "O -1.983 1.867 0.828", "O -1.418 1.566 -1.868", "O 1.297 1.929 -1.263", "H 0.899 1.387 0.397", "H 2.823 -1.362 1.104", "H -0.866 -3.388 0.125", "H -2.328 -1.860 1.223", "H -1.713 -1.466 -1.035", "H 2.437 -1.204 -1.788", "H -1.095 1.547 1.116", "H -2.614 1.237 1.207", "H -1.715 1.643 -0.929", "H -1.551 0.632 -2.089", "H 1.747 1.062 -1.398", "H 0.378 1.796 -1.589"], "the products' complex": ["O -1.779 1.011 0.305", "Si -0.579 1.493 -0.705", "O 0.859 1.617 -0.074", "F -1.123 2.925 -1.261", "Si -1.364 -0.760 -2.707", "O -0.607 0.538 -2.045", "O 2.325 -0.549 -0.393", "O 0.557 -2.312 0.713", "O 1.180 1.383 2.532", "O -0.824 -0.521 2.315", "H -1.501 0.429 1.064", "H 1.808 0.308 -0.279", "H -1.220 -1.950 -1.830", "H -2.808 -0.480 -2.903", "H -0.732 -1.039 -4.017", "H 3.110 -0.452 0.166", "H -0.021 -2.591 -0.014", "H 1.221 -1.707 0.290", "H 0.904 2.207 2.959", "H 1.062 1.543 1.545", "H -0.356 -1.213 1.788", "H -0.112 0.121 2.550"]}, "run_times": ["search by a learned potential (OrbMol-v2) plus a model of solvation, 3 runs (11 to 22 atoms): 97 to 1,683 s each on 16 vCPUs (AMD EPYC).", "convergence of saddles, with the descents to their ends, by B3LYP-D4 in C-PCM water, in PySCF, 4 runs (22 atoms): 248 to 705 s each on 8 vCPUs (AMD EPYC, Intel Xeon).", "relaxation of the lowest candidates by B3LYP-D4 in C-PCM water, in PySCF, 3 runs (22 atoms): 267 to 389 s each on 8 vCPUs (AMD EPYC, Intel Xeon).", "vibrations by B3LYP-D4 in C-PCM water, in PySCF, 5 runs (22 atoms): 370 to 828 s each on 16 vCPUs (AMD EPYC, Intel Xeon).", "def2-TZVPD single points in PySCF, in four functionals in SMD water, and in ωB97M-V also in C-PCM and a vacuum, 12 runs (3 to 22 atoms): 18 to 845 s each on 4 vCPUs (AMD EPYC, Intel Xeon).", "search by a learned potential (OrbMol-v2) plus a model of solvation, 3 runs (3 to 10 atoms): 10 to 263 s each on 4 vCPUs (AMD EPYC).", "relaxation of the lowest candidates by B3LYP-D4 in C-PCM water, in PySCF, 5 runs (3 to 12 atoms): 17 to 236 s each on 4 vCPUs (AMD EPYC).", "vibrations by B3LYP-D4 in C-PCM water, in PySCF, 5 runs (3 to 12 atoms): 7 to 245 s each on 4 vCPUs (AMD EPYC).", "ωB97M-V/def2-QZVPPD single point in SMD water, in PySCF, 5 runs (22 atoms): 237 to 327 s each on 8 vCPUs (AMD EPYC).", "ωB97M-V/def2-QZVPPD single point in SMD water, in PySCF, 2 runs (10 to 12 atoms): 68 to 71 s each on 4 vCPUs (AMD EPYC, Intel Xeon)."]}